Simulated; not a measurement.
{"material": "Li(110) on TiN(001) (rock salt structure)", "family": "metal films on conducting carbides and nitrides", "design": {"metal": "Li(110)", "substrate": "TiN(001)"}, "interface": "Li(110) on TiN(001) (rock salt structure)", "metal_structure": "bcc", "model": "A clean film on a clean face, at 0 K. It is strained to a common cell with at least six of its atoms to a layer, and never to a smaller one or a multiple of that, even where the two lattices match, so it usually meets the face at many different sites. The work of adhesion is the work to part them, or twice the metal's surface energy if that is less. The contact angle follows from it by the Young–Dupré equation.", "method": "r²SCAN+rVV10 with PAW at 450 eV, in the DFT code. The learned potential PET-MAD searched for the face's reconstruction and the film's placing, and DFT relaxed the lowest that it found, with the ceramic's lower half held and the film's outer layers rigid. There is no dipole correction. Each material's crystal and surface energy, and an insulator's band edges, were calculated once beforehand, and aren't among this design's timed runs.", "check_against_measurements": {"summary": "The work of adhesion was compared with published wetting, mostly read at second hand (Samsonov 1980, Xiao 1996, Nicholas 1998, Frage 2002, and others). Nearly all is of liquid drops, whose works were divided by 0.78, the median ratio of the liquids' measured tensions to the calculated surface energies. Only six pairs on these crystals were scored, too few for a verdict. Changes between Ag, Cu, Co and Ni on TiN were 0.89 J/m² off, against 1.68 for predicting none. The one change of substrate was 2.7 J/m² off, against a single doubtful angle for Co on ZrN, so the least change is supported only for a change of metal. On TiN and TiC, Ag, Cu, Co and Sn came out 0.5 to 1.2 J/m² too high. Pairs that reacted in the laboratory or were disputed were left out, though some are allowed here, such as Co on TiC. The angle was not scored, and the height is unchecked. Those six are all on the rock salt structure. Two that were found later, Cu on Mo₂C and Ag on Ti₂SnC, were missed by 0.1 and 0.2 J/m². The second was calculated to wet fully, so its value is just twice silver's surface energy. The other structures are unchecked, as are films of Sb, Bi and compounds.", "properties": {"work of adhesion": {"bar": "missed, with an error in a change of 1.30 J/m² where at most 0.45 was allowed, on 4 independent changes where 8 were needed", "least_change_taken_as_resolved": "1.5 J/m²"}}}, "caution": "Some of these results are doubtful; see the notes after them.", "work_of_adhesion_J_per_m2": 1.1, "work_to_part_J_per_m2": 1.76, "work_to_part_before_sides_relax_J_per_m2": 1.93, "work_to_part_by_PET_MAD_J_per_m2": 1.29, "given_back_as_sides_relax_J_per_m2": {"film": 0.13, "ceramic": 0.03}, "contact_angle_degrees": 0, "metal_surface_energy_J_per_m2": 0.55, "ceramic_surface_energy_mean_of_both_faces_J_per_m2": 1.86, "first_layer_above_highest_ceramic_atom_angstrom": 1.98, "first_layer_to_nearest_ceramic_atom": {"Li–Ti": {"least_angstrom": 2.93, "mean_angstrom": 2.95, "film_atoms": 10, "film_atoms_near_the_least": 10, "near_means_within_angstrom": 0.35}, "Li–N": {"least_angstrom": 1.96, "mean_angstrom": 1.98, "film_atoms": 10, "film_atoms_near_the_least": 10, "near_means_within_angstrom": 0.35}}, "in_the_top_angstrom_of_a_cell_of_the_bare_face": "1 N and 1 Ti", "area_angstrom2": 89.3, "film_principal_strains": [0.0399, 0.0058], "angle_as_laid_between_film_shortest_in_plane_bond_and_face_shortest_repeat_degrees": 11.3, "k_mesh": [4, 2, 1], "registry": "Every atom of the first layer ends atop one N of the ceramic, within 0.06 Å sideways.", "structure_relaxed_by_PET_MAD": {"cell_angstrom": [[-5.975, 0.0, 0.0], [-2.988, -14.938, 0.0], [0.0, 0.0, 26.624]], "elements": ["Ti", "Ti", "Ti", "Ti", "Ti", "Ti", "Ti", "Ti", "Ti", "Ti", "N", "N", "N", "N", "N", "N", "N", "N", "N", "N", "Ti", "Ti", "Ti", "Ti", "Ti", "Ti", "Ti", "Ti", "Ti", "Ti", "N", "N", "N", "N", "N", "N", "N", "N", "N", "N", "Ti", "Ti", "Ti", "Ti", "Ti", "Ti", "Ti", "Ti", "Ti", "Ti", "N", "N", "N", "N", "N", "N", "N", "N", "N", "N", "Ti", "Ti", "Ti", "Ti", "Ti", "Ti", "Ti", "Ti", "Ti", "Ti", "N", "N", "N", "N", "N", "N", "N", "N", "N", "N", "Li", "Li", "Li", "Li", "Li", "Li", "Li", "Li", "Li", "Li", "Li", "Li", "Li", "Li", "Li", "Li", "Li", "Li", "Li", "Li", "Li", "Li", "Li", "Li", "Li", "Li", "Li", "Li", "Li", "Li", "Li", "Li", "Li", "Li", "Li", "Li", "Li", "Li", "Li", "Li"], "positions_angstrom": [[-4.482, -10.457, 5.66], [-4.482, -7.47, 5.66], [-4.482, -4.482, 5.66], [-4.482, -1.494, 5.66], [-7.469, -10.457, 5.66], [-1.494, -7.47, 5.66], [-1.494, -4.482, 5.66], [-1.494, -1.494, 5.66], [-4.482, -13.445, 5.66], [-7.469, -13.445, 5.66], [-5.976, -8.963, 5.5], [-5.976, -5.976, 5.5], [-5.976, -2.988, 5.5], [-0.0, -0.0, 5.5], [-2.988, -8.963, 5.5], [-2.988, -5.976, 5.5], [-2.988, -2.988, 5.5], [-2.988, -0.0, 5.5], [-5.976, -11.951, 5.5], [-2.988, -11.951, 5.5], [-5.975, -11.95, 7.657], [-5.975, -8.963, 7.657], [-5.975, -5.975, 7.657], [-5.975, -2.988, 7.657], [-2.988, -11.95, 7.657], [-2.988, -8.963, 7.657], [-2.988, -5.975, 7.657], [-2.988, -2.988, 7.657], [-2.988, 0.0, 7.657], [0.0, 0.0, 7.657], [-4.482, -10.457, 7.657], [-4.482, -7.469, 7.657], [-4.482, -4.482, 7.657], [-4.482, -1.494, 7.657], [-7.469, -10.457, 7.657], [-1.494, -7.469, 7.657], [-1.494, -4.482, 7.657], [-1.494, -1.494, 7.657], [-4.482, -13.444, 7.657], [-7.469, -13.444, 7.657], [-4.487, -10.455, 9.773], [-4.488, -7.466, 9.773], [-4.483, -4.479, 9.776], [-4.478, -1.49, 9.773], [-7.471, -10.455, 9.774], [-1.498, -7.466, 9.773], [-1.494, -4.479, 9.772], [-1.492, -1.49, 9.773], [-4.482, -13.442, 9.772], [-7.467, -13.442, 9.771], [-5.978, -8.963, 9.787], [-5.977, -5.974, 9.788], [-5.973, -2.986, 9.787], [0.003, 0.001, 9.785], [-2.99, -8.962, 9.785], [-2.989, -5.975, 9.786], [-2.985, -2.987, 9.787], [-2.984, 0.001, 9.787], [-5.975, -11.95, 9.788], [-2.988, -11.95, 9.785], [-5.976, -11.949, 11.803], [-5.985, -8.962, 11.801], [-5.983, -5.974, 11.801], [-5.969, -2.985, 11.799], [-2.989, -11.95, 11.794], [-2.998, -8.962, 11.793], [-2.993, -5.973, 11.797], [-2.98, -2.983, 11.798], [-2.98, 0.005, 11.801], [0.009, 0.002, 11.796], [-4.484, -10.455, 11.946], [-4.488, -7.468, 11.945], [-4.48, -4.479, 11.941], [-4.472, -1.491, 11.946], [-7.475, -10.455, 11.945], [-1.504, -7.468, 11.944], [-1.492, -4.478, 11.948], [-1.484, -1.49, 11.948], [-4.476, -13.441, 11.947], [-7.466, -13.442, 11.947], [-10.438, -13.434, 13.941], [-7.472, -13.443, 13.944], [-10.472, -10.449, 13.94], [-10.404, -16.41, 13.937], [-13.391, -16.424, 13.94], [-10.536, -22.426, 13.931], [-7.462, -19.421, 13.922], [-10.448, -19.415, 13.944], [-10.496, -25.404, 13.936], [-13.503, -22.405, 13.935], [-11.863, -14.832, 16.055], [-8.965, -11.97, 16.129], [-5.989, -11.92, 16.048], [-11.681, -17.794, 16.056], [-8.847, -15.017, 16.102], [-12.193, -20.813, 16.056], [-9.185, -21.04, 16.008], [-8.659, -18.042, 16.056], [-12.119, -23.863, 16.107], [-9.109, -23.964, 16.031], [-10.062, -14.344, 18.667], [-7.373, -12.85, 18.667], [-10.659, -11.356, 18.667], [-9.464, -17.331, 18.667], [-12.75, -15.837, 18.667], [-11.555, -21.813, 18.667], [-8.866, -20.319, 18.667], [-12.153, -18.825, 18.667], [-10.958, -24.8, 18.667], [-14.244, -23.306, 18.667], [-11.705, -13.597, 21.124], [-9.016, -12.103, 21.124], [-6.327, -10.609, 21.124], [-11.107, -16.584, 21.124], [-8.418, -15.09, 21.124], [-13.199, -21.066, 21.124], [-10.51, -19.572, 21.124], [-7.821, -18.078, 21.124], [-12.601, -24.053, 21.124], [-9.912, -22.56, 21.124]]}, "structure_relaxed_by_DFT": {"cell_angstrom": [[-5.975, 0.0, 0.0], [-2.988, -14.938, 0.0], [0.0, 0.0, 26.624]], "elements": ["Ti", "Ti", "Ti", "Ti", "Ti", "Ti", "Ti", "Ti", "Ti", "Ti", "N", "N", "N", "N", "N", "N", "N", "N", "N", "N", "Ti", "Ti", "Ti", "Ti", "Ti", "Ti", "Ti", "Ti", "Ti", "Ti", "N", "N", "N", "N", "N", "N", "N", "N", "N", "N", "Ti", "Ti", "Ti", "Ti", "Ti", "Ti", "Ti", "Ti", "Ti", "Ti", "N", "N", "N", "N", "N", "N", "N", "N", "N", "N", "Ti", "Ti", "Ti", "Ti", "Ti", "Ti", "Ti", "Ti", "Ti", "Ti", "N", "N", "N", "N", "N", "N", "N", "N", "N", "N", "Li", "Li", "Li", "Li", "Li", "Li", "Li", "Li", "Li", "Li", "Li", "Li", "Li", "Li", "Li", "Li", "Li", "Li", "Li", "Li", "Li", "Li", "Li", "Li", "Li", "Li", "Li", "Li", "Li", "Li", "Li", "Li", "Li", "Li", "Li", "Li", "Li", "Li", "Li", "Li"], "positions_angstrom": [[-4.482, -10.457, 5.66], [-4.482, -7.47, 5.66], [-4.482, -4.482, 5.66], [-4.482, -1.494, 5.66], [-7.469, -10.457, 5.66], [-1.494, -7.47, 5.66], [-1.494, -4.482, 5.66], [-1.494, -1.494, 5.66], [-4.482, -13.445, 5.66], [-7.469, -13.445, 5.66], [-5.976, -8.963, 5.5], [-5.976, -5.976, 5.5], [-5.976, -2.988, 5.5], [-0.0, -0.0, 5.5], [-2.988, -8.963, 5.5], [-2.988, -5.976, 5.5], [-2.988, -2.988, 5.5], [-2.988, -0.0, 5.5], [-5.976, -11.951, 5.5], [-2.988, -11.951, 5.5], [-5.975, -11.95, 7.657], [-5.975, -8.963, 7.657], [-5.975, -5.975, 7.657], [-5.975, -2.988, 7.657], [-2.988, -11.95, 7.657], [-2.988, -8.963, 7.657], [-2.988, -5.975, 7.657], [-2.988, -2.988, 7.657], [-2.988, 0.0, 7.657], [0.0, 0.0, 7.657], [-4.482, -10.457, 7.657], [-4.482, -7.469, 7.657], [-4.482, -4.482, 7.657], [-4.482, -1.494, 7.657], [-7.469, -10.457, 7.657], [-1.494, -7.469, 7.657], [-1.494, -4.482, 7.657], [-1.494, -1.494, 7.657], [-4.482, -13.444, 7.657], [-7.469, -13.444, 7.657], [-4.484, -10.458, 9.774], [-4.485, -7.47, 9.775], [-4.481, -4.482, 9.774], [-4.477, -1.494, 9.774], [-7.471, -10.458, 9.774], [-1.497, -7.471, 9.774], [-1.493, -4.482, 9.774], [-1.49, -1.494, 9.774], [-4.48, -13.445, 9.774], [-7.467, -13.445, 9.774], [-5.978, -8.964, 9.795], [-5.977, -5.976, 9.794], [-5.973, -2.988, 9.793], [0.003, -0.0, 9.794], [-2.99, -8.964, 9.793], [-2.989, -5.976, 9.793], [-2.985, -2.988, 9.794], [-2.985, -0.001, 9.795], [-5.975, -11.951, 9.795], [-2.988, -11.951, 9.793], [-5.977, -11.951, 11.818], [-5.984, -8.965, 11.818], [-5.982, -5.978, 11.817], [-5.969, -2.988, 11.813], [-2.99, -11.952, 11.812], [-2.998, -8.964, 11.812], [-2.992, -5.975, 11.813], [-2.98, -2.986, 11.814], [-2.98, 0.002, 11.817], [0.009, -0.001, 11.813], [-4.486, -10.458, 11.921], [-4.489, -7.47, 11.92], [-4.48, -4.482, 11.912], [-4.474, -1.494, 11.921], [-7.475, -10.459, 11.918], [-1.503, -7.471, 11.916], [-1.493, -4.482, 11.918], [-1.485, -1.493, 11.918], [-4.478, -13.445, 11.92], [-7.467, -13.445, 11.921], [-10.427, -13.44, 13.903], [-7.464, -13.447, 13.906], [-10.476, -10.46, 13.908], [-10.392, -16.418, 13.896], [-13.391, -16.438, 13.906], [-10.526, -22.422, 13.89], [-7.46, -19.423, 13.875], [-10.453, -19.415, 13.902], [-10.504, -25.405, 13.898], [-13.49, -22.408, 13.902], [-11.8, -14.797, 16.089], [-8.982, -11.98, 16.158], [-6.006, -11.925, 16.076], [-11.598, -17.744, 16.092], [-8.796, -15.063, 16.135], [-12.228, -20.748, 16.089], [-9.239, -21.077, 16.029], [-8.599, -18.117, 16.097], [-12.18, -23.832, 16.14], [-9.201, -23.997, 16.062], [-10.057, -14.342, 18.634], [-7.368, -12.848, 18.634], [-10.654, -11.354, 18.634], [-9.459, -17.329, 18.634], [-12.746, -15.835, 18.634], [-11.551, -21.81, 18.634], [-8.862, -20.317, 18.634], [-12.148, -18.823, 18.634], [-10.953, -24.798, 18.634], [-14.24, -23.304, 18.634], [-11.7, -13.594, 21.09], [-9.011, -12.101, 21.09], [-6.322, -10.607, 21.09], [-11.102, -16.582, 21.09], [-8.414, -15.088, 21.09], [-13.194, -21.064, 21.09], [-10.505, -19.57, 21.09], [-7.816, -18.076, 21.09], [-12.596, -24.051, 21.09], [-9.907, -22.557, 21.09]]}, "work_of_adhesion_is_capped": "The calculated work to part is larger than the metal's own work of cohesion, so the work of adhesion is the latter. The work to part is the interface's, and a margin of under about 0.1 J/m² doesn't settle which would break first.", "notes_on_the_results": {"warnings": ["The first layer's atoms have moved sideways against one another by 1.1 Å in rms, so that layer has turned or rearranged under the rest of the film, and the results are for that structure. In PET-MAD this placing takes 1.29 J/m² to part, against a median of 1.27 for all 16.", "Relaxed from where they part, the two sides would give 1.84 J/m². The work to part is less, since a side lies lower when it's relaxed as it was first made."]}, "run_times": ["search of a film's placings with PET-MAD (120 atoms): 95 s on 16 vCPUs (Intel Xeon).", "r²SCAN+rVV10 relaxation of a slab, 5 runs (40 to 120 atoms): 18 to 330 s each on 16 vCPUs (AMD EPYC, Intel Xeon)."]}